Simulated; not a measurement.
{"title": "On amorphous SiO₂ with 1.4 free OH per nm², ZrCl₄ converts the oxide: one Si atom leaves with Cl ligands, and the rest of the reagent stays", "sort": "conversion", "process": "A model of a step in thermal atomic layer etching. Materials and reagents are varied systematically, so this pair needn't be a known or workable etch.", "surface": "amorphous SiO₂ with 1.4 free OH per nm². The reacting atom is one of the top Si atoms, chosen for its low coordination. It starts with 4 O as neighbours.", "notation": "Each energy is that of its equation's right side less the left, so it's negative where energy is released. What isn't in square brackets is a gas.", "series": [{"series": "On oxides, ZrCl₄ converts the oxide: a metal atom leaves with Cl ligands, and the rest of the reagent stays", "what_changes": "the surface", "here": "amorphous SiO₂ with 1.4 free OH per nm²"}, {"series": "On amorphous SiO₂ with 1.4 free OH per nm², a reagent converts the oxide: one Si atom leaves with Cl ligands, and the rest of the reagent stays", "what_changes": "the reagent", "here": "ZrCl₄"}, {"series": "On amorphous SiO₂ with 1.4 free OH per nm², MCl₄ converts the oxide: one Si atom leaves with Cl ligands, and the rest of the reagent stays", "what_changes": "the central atom M", "here": "Zr"}], "method": {"slab": "The slab was cut from a glass that the learned potential PET-MAD-S 1.6 quenched from the melt, and that r²SCAN+rVV10 relaxed to zero stress. Its lower part is held, and the cut bonds there are capped with H or OH. That potential chose which silanols to condense, and annealed the top, and r²SCAN+rVV10 then chose among several forms. For this record DFT relaxed all but the 34 held atoms of the slab's 95 (Si₂₉H₈O₅₈), in a periodic cell of 12.05 by 12.04 Å at 91° (1.45 nm²) that is 30 Å high.", "dft": "Plane-wave PAW DFT in our DFT code, with a cutoff of 570 eV (around which the plane waves fade out), the Γ point alone, Gaussian smearing of 0.02 eV and a dipole correction. Each gas is one molecule in a box, at the same cutoff. Structures were converged on r²SCAN+rVV10's own forces, to 0.03 eV/Å unless a doubt says otherwise, by our optimiser, in which a learned potential only chooses the next point. Each energy is then a single point with a search for lower electronic states, magnetic ones included. The values in HSE06-D3(BJ), rev-vdW-DF2, RPBE and ωB97M-V are such single points on r²SCAN+rVV10's structures, and not those methods' own minima or saddles. RPBE has no dispersion term, so can put a state that dispersion binds, as it does a large adsorbed molecule, far too high.", "search": "Each changed surface was searched with the potential PET-MAD-S 1.6, learned from r²SCAN without spin, with D3(BJ) added, in 432 relaxations from random starts, short hot dynamics, ligands placed anew and hops of anions. Only forms in which every ligand is whole and bonded to some metal atom or the new centre, and no other metal atom has moved by over 1.6 Å, were counted. None was counted in which a bridge between two other Si has opened. Those counts include a deeper search, from new starts and with more moves of anions, for the surface with 1 Zr in place of its Si atom. Molecules' shapes and spins were searched with the learned potential OrbMol-v2. DFT relaxed the lowest one or few of each, and its own lowest is given. A lower form may exist."}, "known_errors": ["This sort of step hasn't been checked against measurements on surfaces.", "A search with twice the effort and another seed led DFT to a form of one of the changed surfaces over 0.1 eV lower in 11 of 46 repeated cases (by up to 1.33 eV). Those repeats were made without any deeper search. On halides, slabs with 1.5 to 2.1 times the atoms changed 12 cases' energies by 0.076 eV on average (2.1% of their mean size), and by at most 0.22. VASP, on the same structures and where it found the same total moments, changed 26 cases' energies by 0.035 eV on average (1.3% of their mean size), and by at most 0.18. A finer k-mesh changed 24 cases' energies by 0.007 eV on average (0.2% of their mean size), and by at most 0.08.", "With two or more ligands on the atom, one search alone can miss a far lower form. ", "Molecules and crystals passed our check of the changes between like cases, against measured or tabulated enthalpies, which include the vibrations that these energies lack. r²SCAN+rVV10's mean errors, with their shares of the enthalpies' mean size, were 0.17 eV (5%) for 19 sublimations of halides, 0.10 eV (9%) for 13 gaseous dimers and adducts, 0.31 eV (33%) for 9 gas reactions that each exchange two to four F for Cl (half of it from InF₃ alone) and 0.33 eV (35%) for 4 reactions that form gaseous acetylacetonates. In the first two groups its values mostly lie above the enthalpies. On r²SCAN+rVV10's structures the four shares were 4, 8, 50 and 52% in HSE06-D3(BJ); 11, 10, 39 and 46% in rev-vdW-DF2; 43, 42, 41 and 53% in RPBE; 4, 5, 35 and 24% in ωB97M-V.", "Energies are electronic ones, extrapolated to no smearing, with no zero-point, thermal or entropy terms and no spin–orbit coupling. They hold for this slab and coverage, and the slab's size wasn't varied for this case.", "These are differences between minima. No barrier was calculated, nor any decomposition of the ligands, and each gas is the one written molecule, though some would condense or form larger ones.", "A conversion counts from the free reagent and the bare surface, so it includes the binding of all that stays. The merely adsorbed reagent may lie far lower, so a negative value doesn't show that the oxide is etched."], "doubts": ["This is one patch of 1.5 nm² of one glass, whose sites differ from each other and from other patches'. It has strained small rings, and hollows about 5 Å deep. Its two silanols are a vicinal pair, with no hydrogen bond. One top Si is strongly flattened, and may be unusually reactive.", "The reacting Si is in a strained three-membered ring, so it's probably more reactive than most of a silica surface."], "values": [{"quantity": "energy of the conversion", "definition": "[the starting surface] + ZrCl₄ → [the surface with 1 Zr in place of its Si atom] + SiCl₄", "eV": {"r²SCAN+rVV10": 0.93, "HSE06-D3(BJ)": 0.75, "rev-vdW-DF2": 0.79, "RPBE": 0.87, "ωB97M-V": 0.8}, "agreement": "The 4 methods with dispersion agree on the sign, and span 0.18 eV, or 19% of r²SCAN+rVV10's value. RPBE, without dispersion, has the same sign as r²SCAN+rVV10."}], "states": {"about": "All of these are r²SCAN+rVV10's, unless a key names another method. An atom's number is its place in the cell, and a bonded neighbour is any atom within about 1.3 times the sum of the covalent radii. A slab's gap and edges are those of the whole thin slab at its k-points, surface states and underside included, so they aren't the material's own. Where a molecule has no bound empty level, its LUMO is a state of its box. The dipole is the whole cell's, and is positive where its positive end is on top. Numbers differ from state to state. Positions are those of the reacting atom, its ligands and their bonded neighbours, or of the atoms around a vacancy, with the vacuum along +z.", "each": [{"state": "the starting surface", "formula": "Si₂₉H₈O₅₈", "bonded_neighbours_Å": {"Si79": "O94 1.62, O70 1.62, O68 1.65, O80 1.67"}, "bonds_that_tie_it_to_the_surface_Å": {"Si79": [1.62, 1.65, 1.67]}, "bader_charges_e": {"Si79": 3.34}, "gap_eV": {"r²SCAN+rVV10": 5.78, "HSE06-D3(BJ)": 6.88}, "band_edges_from_the_vacuum_eV": {"r²SCAN+rVV10": {"highest_filled": -7.85, "lowest_empty": -2.07}, "HSE06-D3(BJ)": {"highest_filled": -8.77, "lowest_empty": -1.89}}, "dipole_e_Å": -0.31, "positions_Å": "O68 11.74 6.12 13.35; O70 9.80 6.16 15.10; Si79 11.40 6.35 14.95; O80 12.15 7.78 15.38; O94 12.05 5.18 15.87"}, {"state": "ZrCl₄", "formula": "ZrCl₄", "bonded_neighbours_Å": {"Zr1": "Cl5 2.32, Cl2 2.32, Cl4 2.32, Cl3 2.32"}, "bader_charges_e": {"Zr1": 2.35, "Cl5": -0.59}}, {"state": "the surface with 1 Zr in place of its Si atom", "formula": "ZrSi₂₈H₈O₅₈", "other_starts_relaxed_by_dft_lie_higher_by_eV": [0.03, 0.32], "bonded_neighbours_Å": {"Zr95": "O93 1.91, O70 1.98, O68 1.98, O79 2.02"}, "bonds_that_tie_it_to_the_surface_Å": {"Zr95": [1.98, 1.98, 2.02]}, "bader_charges_e": {"Zr95": 2.66}, "gap_eV": {"r²SCAN+rVV10": 5.52, "HSE06-D3(BJ)": 6.67}, "band_edges_from_the_vacuum_eV": {"r²SCAN+rVV10": {"highest_filled": -7.59, "lowest_empty": -2.06}, "HSE06-D3(BJ)": {"highest_filled": -8.51, "lowest_empty": -1.84}}, "dipole_e_Å": -0.44, "positions_Å": "O68 11.66 6.07 13.27; O70 9.25 5.98 15.33; O79 12.25 7.94 15.60; O93 12.10 4.83 16.07; Zr95 11.20 6.26 15.19"}, {"state": "SiCl₄", "formula": "SiCl₄", "bonded_neighbours_Å": {"Si1": "Cl3 2.02, Cl2 2.02, Cl5 2.02, Cl4 2.02"}, "bader_charges_e": {"Si1": 3.03, "Cl2": -0.76, "Cl3": -0.76, "Cl4": -0.76, "Cl5": -0.76}, "homo_lumo_gap_eV": {"r²SCAN+rVV10": 7.09, "HSE06-D3(BJ)": 7.9}, "positions_Å": "Si1 8.27 8.19 8.22; Cl2 9.40 6.59 7.73; Cl3 6.59 7.57 9.15; Cl4 9.31 9.40 9.46; Cl5 7.77 9.21 6.54"}]}, "run_times": ["r²SCAN+rVV10 relaxation in our DFT code, with the learned potential PET-MAD choosing the steps, 4 runs (95 atoms): 63 to 108 s each on 16 vCPUs (AMD EPYC, Intel Xeon).", "r²SCAN+rVV10 single point in our DFT code, with a search for lower electronic states, 4 runs (95 atoms): 76 to 166 s each on 16 vCPUs (AMD EPYC, Intel Xeon).", "search for low forms with the learned potential PET-MAD and D3(BJ), 5 runs (95 to 98 atoms): 1,324 to 6,068 s each on 16 vCPUs (AMD EPYC, Intel Xeon).", "rev-vdW-DF2 single point in our DFT code, with a search for lower electronic states, 2 runs (95 atoms): 64 to 82 s each on 16 vCPUs (AMD EPYC, AMD EPYC 9755).", "RPBE single point in our DFT code, with a search for lower electronic states, 2 runs (95 atoms): 34 to 42 s each on 16 vCPUs (AMD EPYC, AMD EPYC 9755).", "HSE06-D3(BJ) single point in our DFT code, with a search for lower electronic states (95 atoms): 17 s on one H200.", "ωB97M-V single point in our DFT code, with a search for lower electronic states (95 atoms): 24 s on one H200.", "search for a molecule's low forms with the learned potential OrbMol-v2, 2 runs (5 atoms): 11 to 13 s each on 8 vCPUs (AMD EPYC, Intel Xeon).", "r²SCAN+rVV10 relaxation of a molecule in our DFT code, with the learned potential OrbMol-v2 choosing the steps, 2 runs (5 atoms): 17 s each on 16 vCPUs (AMD EPYC).", "r²SCAN+rVV10 single point of a molecule in our DFT code, with a search for lower electronic states, 2 runs (5 atoms): 31 to 36 s each on 8 vCPUs (AMD EPYC).", "rev-vdW-DF2 single point of a molecule in our DFT code, with a search for lower electronic states, 2 runs (5 atoms): 20 s each on 8 vCPUs (AMD EPYC).", "RPBE single point of a molecule in our DFT code, with a search for lower electronic states, 2 runs (5 atoms): 10 s each on 8 vCPUs (AMD EPYC).", "HSE06-D3(BJ) single point of a molecule in our DFT code, with a search for lower electronic states (5 atoms): 12 s on one H200.", "ωB97M-V single point of a molecule in our DFT code, with a search for lower electronic states (5 atoms): 21 s on one H100.", "HSE06-D3(BJ) single point in our DFT code, with a search for lower electronic states (95 atoms): 13 s on one H100.", "ωB97M-V single point in our DFT code, with a search for lower electronic states (95 atoms): 26 s on one H100.", "HSE06-D3(BJ) single point of a molecule in our DFT code, with a search for lower electronic states (5 atoms): 25 s on 8 vCPUs (AMD EPYC).", "ωB97M-V single point of a molecule in our DFT code, with a search for lower electronic states (5 atoms): 87 s on 8 vCPUs (AMD EPYC)."]}